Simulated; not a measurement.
{"formula": "Cu3Ag17", "space_group": "P1", "property": "relaxed structure and formation energy", "method": {"name": "r²SCAN", "program": "dft", "known_error": "On alloys and other crystals with few anions or none in our tests, it missed measured formation enthalpies by 0.05 eV per atom and volumes by 1.5% on average. Its competing phases and elements may have used any of our builds. Put on one zero, their energies agreed within 0.13 meV per atom in nine of ten, but about one magnetic run in fifty ended in another state."}, "notes": ["A learned potential took the relaxation's first steps, and DFT finished it. No distortion of lower symmetry was looked for, except any that an order of spins or orbitals brings, so the crystal may be unstable against one.", "The hull is built from a list of measured and predicted phases of these elements, in the same method. Most of those were relaxed by a learned potential and then loosely by DFT, which in a few left the potential's cell as it was.", "In our tests the cohesive energies of 22 transition metals missed by 0.4 eV per atom on average, and a compound carries its elements' errors in proportion.", "The states at the Fermi level are averaged over about 0.1 eV.", "A label such as Cu1 counts that element's sites, in the structure's order.", "The formation energy is relative to fcc Cu and fcc Ag.", "Our list of phases has no other structure of this formula, so none was compared."], "structure": {"cell": {"a": 6.389, "b": 7.528, "c": 7.584, "alpha": 84.71, "beta": 65.16, "gamma": 89.45}, "sites": [["Cu", "1a", 0, 0, 0], ["Cu", "1a", 0.0985, 0.0964, 0.6291], ["Cu", "1a", 0.4223, 0.9541, 0.7176], ["Ag", "1a", 0.0389, 0.553, 0.3168], ["Ag", "1a", 0.14, 0.658, 0.9115], ["Ag", "1a", 0.1889, 0.1979, 0.2264], ["Ag", "1a", 0.2398, 0.7617, 0.5139], ["Ag", "1a", 0.2879, 0.2844, 0.8212], ["Ag", "1a", 0.3345, 0.8584, 0.1022], ["Ag", "1a", 0.3902, 0.4001, 0.4219], ["Ag", "1a", 0.4911, 0.4996, 0.0157], ["Ag", "1a", 0.5375, 0.0523, 0.3255], ["Ag", "1a", 0.5859, 0.6067, 0.6173], ["Ag", "1a", 0.6536, 0.1468, 0.9192], ["Ag", "1a", 0.6931, 0.7099, 0.2068], ["Ag", "1a", 0.7421, 0.2433, 0.5293], ["Ag", "1a", 0.7898, 0.8115, 0.8073], ["Ag", "1a", 0.8449, 0.3455, 0.1201], ["Ag", "1a", 0.8881, 0.9055, 0.412], ["Ag", "1a", 0.9452, 0.4491, 0.7162]], "relaxed_in": "r²SCAN", "before_relaxation": {"source": "a calculated one from the Open Quantum Materials Database", "space_group": "P1", "cell": {"a": 6.456, "b": 7.648, "c": 7.649, "alpha": 85.75, "beta": 65.08, "gamma": 89.99}, "sites": [["Cu", "1a", 0, 0, 0], ["Cu", "1a", 0.0997, 0.0965, 0.6194], ["Cu", "1a", 0.4299, 0.9533, 0.7131], ["Ag", "1a", 0.0424, 0.5529, 0.3118], ["Ag", "1a", 0.1434, 0.6567, 0.9078], ["Ag", "1a", 0.1914, 0.1967, 0.2175], ["Ag", "1a", 0.2442, 0.7609, 0.5103], ["Ag", "1a", 0.2898, 0.2845, 0.813], ["Ag", "1a", 0.3385, 0.8563, 0.1002], ["Ag", "1a", 0.3926, 0.3993, 0.4147], ["Ag", "1a", 0.4935, 0.4981, 0.01], ["Ag", "1a", 0.542, 0.0514, 0.3174], ["Ag", "1a", 0.5892, 0.6059, 0.613], ["Ag", "1a", 0.655, 0.1461, 0.91], ["Ag", "1a", 0.696, 0.7071, 0.2046], ["Ag", "1a", 0.7446, 0.2459, 0.5204], ["Ag", "1a", 0.7943, 0.8091, 0.8063], ["Ag", "1a", 0.847, 0.3455, 0.113], ["Ag", "1a", 0.8901, 0.9056, 0.4116], ["Ag", "1a", 0.9479, 0.4493, 0.7105]]}}, "values": {"formation_energy_eV_per_atom": 0.054, "energy_above_hull_meV_per_atom": 54, "cohesive_energy_eV_per_atom": 2.97, "band_gap_eV": 0.0, "states_at_fermi_level_per_eV_per_atom": 0.25, "unenhanced_sommerfeld_coefficient_mJ_per_K2_per_mol_of_atoms": 0.59, "density_g_per_cm3": 10.2, "volume_Å3_per_atom": 16.47, "magnetic_order": "none", "dimensions_of_bonding": 3, "is_polar": true, "nearest_neighbours_Å": {"Cu–Cu": 2.62, "Cu–Ag": 2.69, "Ag–Ag": 2.75}, "neighbours": {"Cu1, Cu2 and Cu3": "2 Cu at 2.62 to 2.69 Å and 10 Ag at 2.69 to 3.00 Å [cuboctahedron]", "Ag1 and Ag8": "12 Ag at 2.86 to 2.93 Å [cuboctahedron]", "Ag2, Ag4 and Ag6": "2 Cu at 2.74 to 2.79 Å and 10 Ag at 2.77 to 3.01 Å [cuboctahedron]", "Ag3 and Ag13": "10 Ag at 2.79 to 2.95 Å and 2 Cu at 2.83 to 2.98 Å [cuboctahedron]", "Ag5": "3 Cu (1 at 2.69, 1 at 2.70 and 1 at 2.74 Å) and 9 Ag at 2.85 to 3.01 Å [cuboctahedron]", "Ag7, Ag10, Ag12, Ag15 and Ag17": "11 Ag at 2.83 to 2.97 Å and 1 Cu at 2.82 to 2.86 Å [cuboctahedron]", "Ag9, Ag11 and Ag14": "9 Ag at 2.75 to 3.00 Å and 3 Cu at 2.73 to 3.00 Å [cuboctahedron]", "Ag16": "9 Ag at 2.78 to 2.88 Å and 3 Cu (1 at 2.92, 1 at 2.95 and 1 at 2.99 Å) [cuboctahedron]"}, "lowest_mixture_of_other_formulas": [{"formula": "Ag", "share_of_atoms": 0.85}, {"formula": "Cu", "share_of_atoms": 0.15}], "energy_above_that_mixture_meV_per_atom": 54}, "notes_on_the_results": {"notes": ["The relaxed crystal is itself among the listed phases, one from OQMD.", "No lower state came from starting with parallel spins.", "Its electrons could fill whole bands, but these overlap the next by at least 1.97 eV."]}, "run_times": {"relaxation_and_ground_state": ["The learned potential PET-MAD, first guess at the structure, which DFT may not use (20 atoms): 12 s on 4 vCPUs (AMD EPYC).", "r²SCAN single point, 5 runs (20 atoms): from 34 s (120 k-points, light settings) to 2.8 min (320 k-points) on 16 vCPUs (Intel Xeon), summing to 7.3 min.", "r²SCAN relaxation, 2 runs (20 atoms): 2.8 min (120 k-points, 7 steps) and 3.8 min (320 k-points, 6 steps) on 16 vCPUs (Intel Xeon).", "r²SCAN single point with band energies (20 atoms, 144 k-points, bands at 409 k-points): 2.5 min on 16 vCPUs (Intel Xeon).", "Together these used 4.4 vCPU-hours."]}}